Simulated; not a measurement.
{"formula": "YAl2Si2", "space_group": "P-3m1", "property": "shifts of the vibrations at Γ with pressure", "method": {"name": "harmonic modes at Γ, from force constants by perturbation theory in r²SCAN, in cells with 2% less and more volume, with the shape and atoms relaxed", "program": "The DFT code, with our own scripts for the modes and their slopes", "known_error": "In our only test on a metal, Sb, the slope was nearly twice the measured one, while in 14 insulators without moments, half of 62 measured slopes, all under 10 cm⁻¹ per GPa, were met within 0.4."}, "notes": ["A Grüneisen parameter is −d ln ν/d ln V, and a slope is that times the frequency over the bulk modulus, both at zero pressure and 0 K.", "In our tests, two codes' Grüneisen parameters differed by up to 0.15 for lines above 170 cm⁻¹, and mostly by up to 0.4 for those from 90 to 150, and none under 90 was compared. For a line near 90 cm⁻¹ that pressure softens fast, they were −5.9 and −4.4.", "In our tests on 20 non-magnetic metals in r²SCAN, 1.5 times the k-points along each axis changed the highest line's Grüneisen parameter by 3% or less in 18, and by 10 and 14% in the other two.", "The k-points can move a metal's low modes far: in our tests a denser mesh raised one by half in one metal, and made a large imaginary one real in another."], "caution": "Some of these results are doubtful; see the notes after them.", "values": {"highest_mode_slope_cm-1_per_GPa": 6.4, "highest_mode_gruneisen_parameter": 1.41, "least_gruneisen_parameter_of_modes_from_50_cm-1": 1.14, "modes": [{"frequency_cm-1": 153, "symmetry": "Eg", "allowed_in": "Raman", "gruneisen_parameter": 1.2, "slope_cm-1_per_GPa": 2.1, "kinetic_energy_and_motion": "Al 59%, Si 41%"}, {"frequency_cm-1": 175, "symmetry": "Eu", "allowed_in": "infrared", "gruneisen_parameter": 2.11, "slope_cm-1_per_GPa": 4.4, "kinetic_energy_and_motion": "Y 54%, Al 31%"}, {"frequency_cm-1": 194, "symmetry": "A2u", "allowed_in": "infrared", "gruneisen_parameter": 2.01, "slope_cm-1_per_GPa": 4.7, "kinetic_energy_and_motion": "Y 55%, Al 28%, Si 17%"}, {"frequency_cm-1": 238, "symmetry": "A1g", "allowed_in": "Raman", "gruneisen_parameter": 1.16, "slope_cm-1_per_GPa": 3.3, "kinetic_energy_and_motion": "Al 72%, Si 28%"}, {"frequency_cm-1": 342, "symmetry": "A2u", "allowed_in": "infrared", "gruneisen_parameter": 1.24, "slope_cm-1_per_GPa": 5.0, "kinetic_energy_and_motion": "Si 55%, Al 45%; stretches Al–Si"}, {"frequency_cm-1": 353, "symmetry": "A1g", "allowed_in": "Raman", "gruneisen_parameter": 1.14, "slope_cm-1_per_GPa": 4.8, "kinetic_energy_and_motion": "Si 72%, Al 28%; stretches Al–Si"}, {"frequency_cm-1": 374, "symmetry": "Eu", "allowed_in": "infrared", "gruneisen_parameter": 1.44, "slope_cm-1_per_GPa": 6.4, "kinetic_energy_and_motion": "Si 57%, Al 42%; stretches Al–Si"}, {"frequency_cm-1": 382, "symmetry": "Eg", "allowed_in": "Raman", "gruneisen_parameter": 1.41, "slope_cm-1_per_GPa": 6.4, "kinetic_energy_and_motion": "Si 59%, Al 41%; stretches Al–Si"}], "bulk_modulus_GPa": 84, "percent_change_of_axes_for_1_percent_of_volume": {"a": 0.33, "c": 0.33}}, "structure": {"cell": {"a": 4.179, "c": 6.619}, "sites": [["Y", "1a", 0, 0, 0], ["Al", "2d", "1/3", "2/3", 0.3578], ["Si", "2d", "1/3", "2/3", 0.7384]], "relaxed_in": "r²SCAN", "starting_structure": "a measured one from the Crystallography Open Database"}, "ground_state": {"method": "r²SCAN", "program": "dft", "energy_above_hull_meV_per_atom": 0, "magnetic_order": "none"}, "notes_on_the_results": {"notes": ["If it's really a metal, free electrons largely hide the infrared lines.", "A separate calculation of its harmonic spectrum, by frozen waves, found no imaginary mode at its own wavevectors."]}, "run_times": {"this_property": ["r²SCAN relaxation in a fixed cell, 5 runs (5 atoms, 1,125 k-points): from 4 s (2 steps) to 7 s (3 steps) on 16 vCPUs (AMD EPYC), summing to 28 s.", "r²SCAN DFPT Γ-point phonons with their ground state, 3 runs (5 atoms, 1,125 k-points): 47 to 51 s each on 16 vCPUs (AMD EPYC), summing to 2.4 min.", "Together these used 46 vCPU-minutes."]}}